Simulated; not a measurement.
{"formula": "MgZnSnO4", "space_group": "Imma", "property": "Seebeck coefficient against doping and temperature", "of": {"carriers": "electrons"}, "method": {"name": "Boltzmann equation at a constant relaxation time, on r²SCAN's bands with spin–orbit coupling", "program": "The DFT code and BoltzTraP2 26.3.1", "known_error": "In our only tests with gaps over 1 eV in r²SCAN, on three oxides and TiCoSb, whose gaps reach 2.2 eV, it fell short of all 14 measured coefficients, typically by a third."}, "notes": ["BoltzTraP2 interpolated the bands from 199 k-points that symmetry leaves distinct, and misses further points near the edges by about 3 meV.", "Each mass is that of one parabolic band with as many electrons and the same conductivity or Seebeck coefficient.", "The values without an axis are for grains of all orientations side by side.", "While one sign of carrier conducts, the coefficient depends on how the relaxation time changes with energy, and not on its length. The second set of values has scattering in proportion to the density of states, which in doped crystals missed measurements by more, nearly always falling short, and sometimes had the wrong sign.", "The highest power factor is sought among the dopings of 10¹⁷ to 10²¹ per cm³ that give the coefficient the carriers' own sign, and leave the Fermi level within 0.5 eV of the gap.", "Doping only moves the Fermi level in the static crystal's bands, which is crude at 10²¹ per cm³. Phonon drag and polarons are left out, and whether the crystal can be so doped or so heated isn't calculated.", "The remaining notes are on the crystal's structure and ground state.", "The gap in r²SCAN is typically 20 to 30% too narrow, by our tests."], "caution": "Some of these results are doubtful; see the notes after them.", "values": {"net_doping_per_cm3": [1e+18, 1e+19, 1e+20, 1e+21], "seebeck_coefficient_microvolt_per_K": {"300 K": [-331, -150, -41, null], "600 K": [-421, -229, -79, null], "900 K": [-475, -280, -113, null]}, "seebeck_coefficient_with_scattering_by_density_of_states_microvolt_per_K": {"300 K": [-282, -111, -23, null], "600 K": [-371, -183, -48, null], "900 K": [-423, -230, -72, null]}, "seebeck_coefficient_by_axis_microvolt_per_K": {"a": {"300 K": [-331, -150, -41, null], "600 K": [-421, -229, -79, null], "900 K": [-475, -280, -112, null]}, "b": {"300 K": [-331, -150, -41, null], "600 K": [-422, -230, -80, null], "900 K": [-476, -281, -114, null]}, "c": {"300 K": [-331, -150, -41, null], "600 K": [-421, -229, -79, null], "900 K": [-475, -280, -112, null]}}, "conductivity_over_relaxation_time_1e18_per_ohm_m_s": {"300 K": [0.098, 0.96, 8.7, null], "600 K": [0.094, 0.93, 8.6, null], "900 K": [0.091, 0.9, 8.4, null]}, "conductivity_over_relaxation_time_by_axis_1e18_per_ohm_m_s": {"a": {"300 K": [0.097, 0.95, 8.6, null], "600 K": [0.093, 0.92, 8.5, null], "900 K": [0.09, 0.89, 8.3, null]}, "b": {"300 K": [0.096, 0.95, 8.7, null], "600 K": [0.093, 0.92, 8.6, null], "900 K": [0.09, 0.89, 8.4, null]}, "c": {"300 K": [0.1, 0.99, 9.0, null], "600 K": [0.097, 0.96, 8.8, null], "900 K": [0.094, 0.93, 8.7, null]}}, "fermi_level_above_the_conduction_band_bottom_eV": {"300 K": [-0.03, 0.05, 0.26, null], "600 K": [-0.12, 0.01, 0.25, null], "900 K": [-0.23, -0.04, 0.24, null]}, "conductivity_mass_in_electron_masses": {"300 K": [0.29, 0.29, 0.32, null], "600 K": [0.3, 0.3, 0.33, null], "900 K": [0.31, 0.31, 0.33, null]}, "seebeck_mass_in_electron_masses": {"300 K": [0.28, 0.28, 0.29, null], "600 K": [0.28, 0.29, 0.3, null], "900 K": [0.29, 0.29, 0.3, null]}, "highest_power_factor_over_relaxation_time_1e10_W_per_m_K2_s": {"300 K": 2.2, "600 K": 6.0, "900 K": 11}, "doping_at_that_power_factor_per_cm3": {"300 K": 1e+19, "600 K": 4e+19, "900 K": 7e+19}, "seebeck_coefficient_at_that_power_factor_microvolt_per_K": {"300 K": -132, "600 K": -132, "900 K": -134}, "gap_of_these_bands_eV": 2.81}, "structure": {"cell": {"a": 6.007, "b": 6.22, "c": 8.587}, "sites": [["Mg", "4c", 0.25, 0.25, 0.25], ["Zn", "4e", 0, 0.25, 0.6409], ["Sn", "4a", 0, 0, 0], ["O", "8h", 0, 0.0193, 0.2363], ["O", "8i", 0.2337, 0.25, 0.0043]], "relaxed_in": "r²SCAN", "starting_structure": "a calculated one from the Alexandria database"}, "ground_state": {"method": "r²SCAN", "program": "dft", "energy_above_hull_meV_per_atom": 0, "magnetic_order": "none"}, "notes_on_the_results": {"notes": ["The bands have a gap of 2.81 eV, against a gap of 2.81 eV without spin–orbit coupling.", "Within 0.3 eV of their bottom, the conduction bands have minima at Γ (one valley).", "A null Seebeck coefficient at one doping is where the Fermi level would lie over 0.5 eV beyond the gap, which wasn't calculated."]}, "run_times": {"this_property": ["r²SCAN+SOC single point with band energies, 3 runs (14 atoms, 4×4×4 k-mesh): from 13 s (bands at 31 k-points) to 40 s (bands at 150 k-points) on 16 vCPUs (Intel Xeon), summing to 71 s.", "BoltzTraP2, band interpolation and Boltzmann transport (14 atoms, 12 bands, 199 irreducible k-points): 7 s on 4 vCPUs (Intel Xeon).", "BoltzTraP2, band interpolation and search for valleys (14 atoms, 12 bands, 199 irreducible k-points): 3 s on 4 vCPUs (Intel Xeon).", "Together these used 20 vCPU-minutes."]}}